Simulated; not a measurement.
{"material": "RuGa on 3C-SiC(110)", "family": "contacts to silicon carbide", "design": {"semiconductor": "3C-SiC", "face": "(110)", "contact": "RuGa"}, "name": "RuGa on 3C-SiC(110)", "semiconductor": "3C-SiC", "semiconductor_face": "(110)", "contact": "RuGa", "contact_structure": "relaxed from COD 1523920", "contact_space_group": "Pm-3m", "spin": "none, so any magnetic order is left out", "terminating_element": null, "segregated_element": null, "method": "Periodic cells of alternating semiconductor and contact, each with two interfaces and its own orientation of the contact, which takes the strain. The learned potential PET-MAD chose each cell's endings and arrangement. Our DFT code then relaxed all but the semiconductor's middle in r²SCAN (PAW, 480 eV). A barrier joins r²SCAN's Fermi level to the bulk's HSE06 band edges through the electrostatic potential in that middle, with spin–orbit coupling in the valence edge. It and the interface energy are means of the cell's two interfaces. The interface energy is against the bulk semiconductor and the strained contact, whose strain energy is the learned potential's, at the chemical potentials given, which are in the middle of any range that is left free, and against the pure element for any added atoms. That with no reservoir has each cell at the potentials that favour it least, of those that the two crystals allow. A relaxation has settled once its forces are under 0.12 eV/Å and the next step promises under 0.03 eV, or once they are under 0.35 eV/Å and two steps have gained under 0.03 eV.", "check_against_measurements": {"summary": "This method failed its comparison with measurements on such contacts. Against 8 published barriers of cleanly laid or reacted contacts on bare 6H-SiC, it was 0.39 eV off (root mean square), and 0.18 eV too high on average. Seven more, on oxygen-covered 3C-SiC, were 0.71 eV too low. Over all 15, the difference between two contacts was 0.51 eV off, which is worse than the 0.41 eV of predicting none, and had the right sign in only 12 of 23 pairs that differ by 0.2 eV or more. Most compounds, and interface energies, are unchecked. The calculated gaps are 0.11 to 0.14 eV under the measured ones in Hara's thesis (Kyoto University). So these values are this method's, and aren't known to be a real contact's.", "properties": {}}, "notes": ["every interface is clean and at 0 K; the search lets the outer 3 to 4 Å of each crystal mix, which for a reactive metal can take up most or all of the contact, as that may be only 11 Å thick", "the search is short and can miss the lowest arrangement, and the barriers have no image lowering or band bending", "the k-mesh is shifted to leave out the zone's centre, so states at a band's very edge aren't sampled; a negative barrier means that the Fermi level lies in the band, and its size is rough", "VASP supplied the band edges' small steps from the k-mesh to the true extrema, and the spin–orbit shift"], "electron_barrier_eV": 0.5, "hole_barrier_eV": 1.72, "hse06_band_gap_eV": 2.22, "interface_energy_J_per_m2": 1.58, "interface_energy_with_no_reservoir_J_per_m2": 1.9, "values_are": "means over the cells", "cells_without_a_result": 0, "barrier_standard_error_eV": 0.23, "barrier_standard_error_is": "from these cells' scatter", "chemical_potentials_against_the_elements_eV": {"Si": -0.36, "C": -0.36, "Ru": -0.32, "Ga": -0.32}, "cells": [{"contact_face": "(110)", "contact_strains_percent": [2.7, 2.7], "area_angstrom2": 26.8, "formula": "C22Ga14Ru14Si26", "electron_barrier_eV": 0.28, "hole_barrier_eV": 1.95, "interface_energy_J_per_m2": 1.59, "k_mesh": [6, 6, 1], "largest_force_eV_per_angstrom": 0.043, "relaxation_settled": true, "thickest_mixed_layer_angstrom": 0.0, "contact_atoms": 28, "contact_atoms_over_3.6_angstrom_from_the_semiconductors": 20, "structure_from_the_learned_potential": {"lattice_angstrom": [[3.079, 4.354, 0.0], [-3.079, 4.354, 0.0], [-0.009, -0.009, 34.182]], "species": ["Ga", "Ga", "Ru", "Ru", "Ga", "Ga", "Ru", "Ru", "Si", "Si", "Si", "Si", "C", "C", "C", "C", "Si", "Si", "Si", "C", "Si", "C", "Si", "C", "Si", "C", "Si", "C", "Si", "C", "Si", "C", "Si", "C", "Si", "C", "Si", "C", "Si", "C", "Si", "C", "Si", "C", "Si", "C", "Si", "C", "Si", "C", "C", "C", "Si", "Si", "Si", "Si", "Ru", "Ru", "Ga", "Ga", "Ru", "Ru", "Ga", "Ga", "Ru", "Ga", "Ru", "Ga", "Ru", "Ga", "Ru", "Ga", "Ru", "Ga", "Ru", "Ga"], "cartesian_positions_angstrom": [[0.003, 0.97, -13.7], [0.003, 5.324, -13.7], [-1.534, 3.16, -13.688], [1.545, 3.16, -13.688], [0.005, 3.099, -11.778], [0.005, 7.453, -11.778], [-1.535, 5.384, -11.189], [1.543, 5.384, -11.189], [0.005, 0.143, -9.77], [0.004, 4.497, -9.77], [1.54, 6.493, -8.566], [-1.539, 6.493, -8.566], [0.0, 7.601, -8.436], [0.0, 3.248, -8.435], [1.54, 5.437, -6.963], [-1.54, 5.436, -6.964], [0.0, 4.348, -6.9], [-0.0, -0.006, -6.902], [-1.538, 6.528, -5.392], [-0.001, 7.616, -5.384], [-1.54, 2.176, -5.391], [0.0, 3.26, -5.383], [-3.079, 4.354, -3.848], [-1.539, 5.442, -3.848], [0.0, 4.354, -3.848], [1.539, 5.442, -3.848], [-1.539, 6.531, -2.309], [0.0, 7.619, -2.309], [-1.539, 2.177, -2.309], [0.0, 3.265, -2.309], [-3.079, 4.354, -0.77], [-1.539, 5.442, -0.77], [0.0, 4.354, -0.77], [1.539, 5.442, -0.77], [-1.539, 6.531, 0.77], [0.0, 7.619, 0.77], [-1.539, 2.177, 0.77], [0.0, 3.265, 0.77], [-3.079, 4.354, 2.309], [-1.539, 5.442, 2.309], [0.0, 4.354, 2.309], [1.539, 5.442, 2.309], [-1.539, 6.531, 3.848], [0.0, 7.619, 3.848], [-1.539, 2.177, 3.848], [0.0, 3.265, 3.848], [-3.079, 4.352, 5.366], [-1.54, 5.438, 5.422], [-0.0, 4.352, 5.366], [1.539, 5.438, 5.422], [-0.001, 7.603, 6.903], [-0.001, 3.249, 6.903], [-1.54, 6.494, 7.022], [1.538, 6.494, 7.022], [-0.008, 4.506, 8.232], [-0.008, 0.152, 8.232], [-1.546, 5.365, 9.675], [1.533, 5.365, 9.675], [-0.005, 3.084, 10.238], [-0.005, 7.438, 10.238], [-1.543, 3.148, 12.152], [1.536, 3.148, 12.152], [-0.004, 0.958, 12.164], [-0.004, 5.312, 12.164], [-1.543, 5.322, 14.24], [-0.004, 7.497, 14.264], [1.535, 5.322, 14.24], [-0.004, 3.143, 14.264], [-1.544, 3.148, 16.323], [-0.005, 5.324, 16.324], [1.535, 3.148, 16.323], [-0.005, 0.97, 16.324], [1.534, 5.323, 18.409], [-0.005, 3.145, 18.381], [-1.544, 5.323, 18.409], [-0.005, 7.499, 18.381]]}, "structure_relaxed_in_r2scan": {"lattice_angstrom": [[3.079, 4.354, 0.0], [-3.079, 4.354, 0.0], [-0.005, 0.011, 34.164]], "species": ["Ga", "Ga", "Ru", "Ru", "Ga", "Ga", "Ru", "Ru", "Si", "Si", "Si", "Si", "C", "C", "C", "C", "Si", "Si", "Si", "C", "Si", "C", "Si", "C", "Si", "C", "Si", "C", "Si", "C", "Si", "C", "Si", "C", "Si", "C", "Si", "C", "Si", "C", "Si", "C", "Si", "C", "Si", "C", "Si", "C", "Si", "C", "C", "C", "Si", "Si", "Si", "Si", "Ru", "Ru", "Ga", "Ga", "Ru", "Ru", "Ga", "Ga", "Ru", "Ga", "Ru", "Ga", "Ru", "Ga", "Ru", "Ga", "Ru", "Ga", "Ru", "Ga"], "cartesian_positions_angstrom": [[0.002, 0.929, -13.682], [0.002, 5.283, -13.682], [-1.537, 3.122, -13.697], [1.542, 3.122, -13.697], [0.002, 3.04, -11.748], [0.002, 7.393, -11.748], [-1.539, 5.312, -11.31], [1.54, 5.312, -11.31], [0.0, 0.232, -9.757], [0.001, 4.586, -9.757], [1.54, 6.499, -8.543], [-1.538, 6.499, -8.543], [0.001, 7.621, -8.46], [0.001, 3.267, -8.46], [1.539, 5.439, -6.942], [-1.538, 5.439, -6.942], [0.0, 4.351, -6.91], [0.0, -0.002, -6.911], [-1.538, 6.532, -5.393], [0.001, 7.618, -5.384], [-1.539, 2.178, -5.393], [0.001, 3.263, -5.383], [-3.079, 4.354, -3.848], [-1.539, 5.442, -3.848], [0.0, 4.354, -3.848], [1.539, 5.442, -3.848], [-1.539, 6.531, -2.309], [0.0, 7.619, -2.309], [-1.539, 2.177, -2.309], [0.0, 3.265, -2.309], [-3.079, 4.354, -0.77], [-1.539, 5.442, -0.77], [0.0, 4.354, -0.77], [1.539, 5.442, -0.77], [-1.539, 6.531, 0.77], [0.0, 7.619, 0.77], [-1.539, 2.177, 0.77], [0.0, 3.265, 0.77], [-3.079, 4.354, 2.309], [-1.539, 5.442, 2.309], [0.0, 4.354, 2.309], [1.539, 5.442, 2.309], [-1.539, 6.531, 3.848], [0.0, 7.619, 3.848], [-1.539, 2.177, 3.848], [0.0, 3.265, 3.848], [-3.078, 4.354, 5.373], [-1.539, 5.441, 5.401], [0.001, 4.354, 5.373], [1.54, 5.441, 5.401], [-0.0, 7.623, 6.922], [-0.0, 3.27, 6.922], [-1.539, 6.501, 7.002], [1.539, 6.501, 7.002], [-0.001, 4.59, 8.217], [-0.001, 0.236, 8.217], [-1.54, 5.313, 9.774], [1.539, 5.313, 9.774], [-0.002, 3.042, 10.209], [-0.002, 7.396, 10.209], [-1.541, 3.128, 12.159], [1.537, 3.128, 12.158], [-0.002, 0.935, 12.144], [-0.002, 5.289, 12.144], [-1.542, 5.303, 14.218], [-0.002, 7.479, 14.257], [1.537, 5.303, 14.218], [-0.002, 3.126, 14.257], [-1.541, 3.14, 16.313], [-0.002, 5.313, 16.313], [1.537, 3.14, 16.313], [-0.002, 0.959, 16.313], [1.536, 5.305, 18.408], [-0.002, 3.128, 18.368], [-1.542, 5.305, 18.408], [-0.002, 7.482, 18.369]]}}, {"contact_face": "(100)", "contact_strains_percent": [2.7, -3.2], "area_angstrom2": 53.6, "formula": "C48Ga30Ru30Si52", "electron_barrier_eV": 0.73, "hole_barrier_eV": 1.5, "interface_energy_J_per_m2": 1.57, "rough_electron_barriers_at_the_semiconductors_upper_and_lower_faces_from_the_field_in_its_middle_eV": [0.44, 1.01], "k_mesh": [4, 4, 1], "largest_force_eV_per_angstrom": 0.089, "relaxation_settled": true, "thickest_mixed_layer_angstrom": 0.0, "contact_atoms": 60, "contact_atoms_over_3.6_angstrom_from_the_semiconductors": 42, "structure_from_the_learned_potential": {"lattice_angstrom": [[6.157, 0.0, 0.0], [0.0, 8.707, 0.0], [-1.575, -1.063, 35.091]], "species": ["Ru", "Ru", "Ru", "Ru", "Ru", "Ru", "Ga", "Ga", "Ga", "Ga", "Ga", "Ga", "Ru", "Ru", "Ru", "Ru", "Ru", "Ru", "Si", "Si", "Si", "Si", "Si", "Si", "C", "C", "Si", "Si", "C", "C", "C", "C", "Si", "Si", "C", "C", "Si", "Si", "Si", "C", "Si", "C", "Si", "C", "Si", "C", "Si", "C", "Si", "C", "Si", "C", "Si", "C", "Si", "C", "Si", "C", "Si", "C", "Si", "C", "Si", "C", "Si", "C", "Si", "C", "Si", "C", "Si", "C", "Si", "C", "Si", "C", "Si", "C", "Si", "C", "Si", "C", "Si", "C", "Si", "C", "Si", "C", "Si", "C", "Si", "C", "Si", "C", "Si", "C", "Si", "C", "Si", "C", "Si", "C", "Si", "Si", "C", "C", "C", "Si", "Si", "C", "C", "C", "Si", "Si", "C", "C", "Si", "Si", "Ga", "Ga", "Ga", "Ga", "Ga", "Ga", "Ru", "Ru", "Ru", "Ru", "Ru", "Ru", "Ga", "Ga", "Ga", "Ga", "Ga", "Ga", "Ru", "Ru", "Ru", "Ru", "Ru", "Ru", "Ga", "Ga", "Ga", "Ga", "Ga", "Ga", "Ru", "Ru", "Ru", "Ru", "Ru", "Ru", "Ga", "Ga", "Ga", "Ga", "Ga", "Ga"], "cartesian_positions_angstrom": [[4.623, 7.799, -14.326], [1.544, 7.799, -14.326], [4.624, 4.849, -14.262], [1.545, 4.849, -14.262], [4.624, 2.009, -14.132], [1.546, 2.009, -14.132], [0.004, 6.279, -12.886], [3.082, 6.279, -12.886], [0.006, 0.558, -12.775], [3.084, 0.558, -12.775], [0.006, 3.486, -12.654], [3.084, 3.486, -12.654], [4.62, 7.73, -11.457], [1.541, 7.73, -11.457], [4.619, 5.085, -11.022], [1.54, 5.085, -11.022], [4.619, 1.878, -10.819], [1.541, 1.878, -10.819], [3.081, 0.112, -10.017], [0.003, 0.112, -10.017], [3.08, 3.722, -9.98], [0.001, 3.722, -9.98], [4.618, 6.491, -8.713], [1.54, 6.492, -8.713], [0.0, 7.638, -8.533], [3.08, 7.639, -8.533], [4.617, 2.177, -8.386], [1.539, 2.178, -8.386], [3.078, 3.212, -8.242], [-0.001, 3.211, -8.242], [4.618, 5.489, -6.997], [1.539, 5.491, -6.997], [0.0, 8.654, -6.941], [3.078, 8.654, -6.941], [4.618, 1.021, -6.917], [1.538, 1.022, -6.916], [3.079, 4.417, -6.889], [0.001, 4.416, -6.889], [4.618, 6.535, -5.414], [3.079, 3.277, -5.37], [4.618, 2.174, -5.392], [3.078, 7.609, -5.381], [1.539, 6.535, -5.414], [6.157, 3.276, -5.37], [1.54, 2.175, -5.392], [6.156, 7.609, -5.381], [0.0, 0.0, -3.848], [4.618, 5.442, -3.848], [0.0, 4.354, -3.848], [4.618, 1.088, -3.848], [3.079, 0.0, -3.848], [1.539, 5.442, -3.848], [3.079, 4.354, -3.848], [1.539, 1.088, -3.848], [1.539, 2.177, -2.309], [0.0, 7.619, -2.309], [1.539, 6.531, -2.309], [0.0, 3.265, -2.309], [4.618, 2.177, -2.309], [3.079, 7.619, -2.309], [4.618, 6.531, -2.309], [3.079, 3.265, -2.309], [3.079, 4.354, -0.77], [1.539, 1.088, -0.77], [3.079, 0.0, -0.77], [1.539, 5.442, -0.77], [6.157, 4.354, -0.77], [4.618, 1.088, -0.77], [6.157, 0.0, -0.77], [4.618, 5.442, -0.77], [4.618, 6.531, 0.77], [3.079, 3.265, 0.77], [4.618, 2.177, 0.77], [3.079, 7.619, 0.77], [1.539, 6.531, 0.77], [0.0, 3.265, 0.77], [1.539, 2.177, 0.77], [0.0, 7.619, 0.77], [0.0, 0.0, 2.309], [4.618, 5.442, 2.309], [0.0, 4.354, 2.309], [4.618, 1.088, 2.309], [3.079, 0.0, 2.309], [1.539, 5.442, 2.309], [3.079, 4.354, 2.309], [1.539, 1.088, 2.309], [1.539, 2.177, 3.848], [0.0, 7.619, 3.848], [1.539, 6.531, 3.848], [0.0, 3.265, 3.848], [4.618, 2.177, 3.848], [3.079, 7.619, 3.848], [4.618, 6.531, 3.848], [3.079, 3.265, 3.848], [3.079, 4.363, 5.396], [1.539, 1.08, 5.378], [3.078, -0.004, 5.385], [1.54, 5.453, 5.393], [0.0, 4.363, 5.396], [4.617, 1.08, 5.378], [-0.0, -0.004, 5.385], [4.618, 5.453, 5.394], [4.619, 2.187, 6.903], [1.54, 2.188, 6.903], [0.0, 3.243, 6.929], [3.079, 3.243, 6.929], [3.078, 7.612, 6.95], [4.617, 6.521, 6.968], [1.538, 6.521, 6.968], [-0.0, 7.612, 6.95], [1.535, 5.363, 8.4], [4.613, 5.363, 8.4], [0.007, 0.083, 8.404], [3.085, 0.083, 8.404], [1.545, 1.13, 8.426], [4.623, 1.13, 8.426], [6.152, 4.332, 8.483], [3.074, 4.332, 8.483], [1.526, 2.186, 10.188], [4.605, 2.186, 10.188], [4.6, 5.554, 10.383], [1.522, 5.554, 10.383], [1.503, 8.16, 10.571], [4.581, 8.16, 10.571], [3.064, 3.791, 11.319], [6.142, 3.791, 11.319], [6.13, 0.931, 11.933], [3.052, 0.931, 11.934], [6.13, 6.713, 11.999], [3.051, 6.713, 12.0], [1.514, 2.449, 13.239], [4.593, 2.449, 13.239], [1.514, 5.183, 13.282], [4.593, 5.183, 13.282], [1.514, 8.197, 13.442], [4.592, 8.197, 13.442], [3.053, 3.813, 14.742], [3.052, 0.946, 14.874], [3.052, 6.703, 14.884], [6.132, 3.813, 14.742], [6.131, 0.946, 14.874], [6.131, 6.703, 14.884], [4.591, 5.257, 16.33], [4.591, 2.383, 16.335], [4.591, 8.18, 16.345], [1.513, 5.257, 16.33], [1.513, 2.383, 16.335], [1.512, 8.18, 16.345], [3.051, 3.821, 17.807], [3.051, 0.92, 17.86], [3.05, 6.73, 17.838], [6.129, 3.821, 17.807], [6.13, 0.92, 17.859], [6.128, 6.73, 17.838], [4.589, 5.259, 19.315], [4.59, 2.35, 19.335], [4.59, 8.214, 19.351], [1.511, 5.259, 19.315], [1.511, 2.35, 19.335], [1.511, 8.214, 19.351]]}, "structure_relaxed_in_r2scan": {"lattice_angstrom": [[6.157, 0.0, 0.0], [0.0, 8.707, 0.0], [-1.578, -0.934, 35.096]], "species": ["Ru", "Ru", "Ru", "Ru", "Ru", "Ru", "Ga", "Ga", "Ga", "Ga", "Ga", "Ga", "Ru", "Ru", "Ru", "Ru", "Ru", "Ru", "Si", "Si", "Si", "Si", "Si", "Si", "C", "C", "Si", "Si", "C", "C", "C", "C", "Si", "Si", "C", "C", "Si", "Si", "Si", "C", "Si", "C", "Si", "C", "Si", "C", "Si", "C", "Si", "C", "Si", "C", "Si", "C", "Si", "C", "Si", "C", "Si", "C", "Si", "C", "Si", "C", "Si", "C", "Si", "C", "Si", "C", "Si", "C", "Si", "C", "Si", "C", "Si", "C", "Si", "C", "Si", "C", "Si", "C", "Si", "C", "Si", "C", "Si", "C", "Si", "C", "Si", "C", "Si", "C", "Si", "C", "Si", "C", "Si", "C", "Si", "Si", "C", "C", "C", "Si", "Si", "C", "C", "C", "Si", "Si", "C", "C", "Si", "Si", "Ga", "Ga", "Ga", "Ga", "Ga", "Ga", "Ru", "Ru", "Ru", "Ru", "Ru", "Ru", "Ga", "Ga", "Ga", "Ga", "Ga", "Ga", "Ru", "Ru", "Ru", "Ru", "Ru", "Ru", "Ga", "Ga", "Ga", "Ga", "Ga", "Ga", "Ru", "Ru", "Ru", "Ru", "Ru", "Ru", "Ga", "Ga", "Ga", "Ga", "Ga", "Ga"], "cartesian_positions_angstrom": [[4.619, 7.712, -14.295], [1.541, 7.712, -14.295], [4.619, 4.758, -14.275], [1.541, 4.758, -14.275], [4.62, 1.924, -14.113], [1.541, 1.924, -14.113], [0.001, 6.199, -12.883], [3.08, 6.199, -12.883], [0.002, 0.464, -12.736], [3.08, 0.464, -12.736], [0.002, 3.388, -12.667], [3.08, 3.388, -12.667], [4.619, 7.606, -11.395], [1.541, 7.606, -11.395], [4.619, 4.969, -11.134], [1.54, 4.969, -11.134], [4.619, 1.812, -10.822], [1.541, 1.812, -10.822], [3.08, 0.096, -10.022], [0.001, 0.096, -10.022], [3.08, 3.642, -10.009], [0.001, 3.642, -10.009], [4.619, 6.53, -8.687], [1.54, 6.531, -8.687], [0.001, 7.659, -8.503], [3.08, 7.66, -8.503], [4.619, 2.173, -8.391], [1.54, 2.173, -8.391], [3.08, 3.209, -8.247], [0.001, 3.209, -8.247], [4.618, 5.49, -7.002], [1.54, 5.491, -7.002], [0.001, 8.669, -6.914], [3.079, 8.669, -6.914], [4.619, 1.032, -6.906], [1.54, 1.033, -6.906], [3.079, 4.412, -6.896], [0.001, 4.412, -6.896], [4.618, 6.534, -5.413], [3.079, 3.282, -5.373], [4.618, 2.183, -5.392], [3.079, 7.607, -5.375], [1.54, 6.535, -5.413], [6.157, 3.282, -5.373], [1.54, 2.183, -5.391], [6.157, 7.606, -5.375], [0.0, 0.0, -3.848], [4.618, 5.442, -3.848], [0.0, 4.354, -3.848], [4.618, 1.088, -3.848], [3.079, 0.0, -3.848], [1.539, 5.442, -3.848], [3.079, 4.354, -3.848], [1.539, 1.088, -3.848], [1.539, 2.177, -2.309], [0.0, 7.619, -2.309], [1.539, 6.531, -2.309], [0.0, 3.265, -2.309], [4.618, 2.177, -2.309], [3.079, 7.619, -2.309], [4.618, 6.531, -2.309], [3.079, 3.265, -2.309], [3.079, 4.354, -0.77], [1.539, 1.088, -0.77], [3.079, 0.0, -0.77], [1.539, 5.442, -0.77], [6.157, 4.354, -0.77], [4.618, 1.088, -0.77], [6.157, 0.0, -0.77], [4.618, 5.442, -0.77], [4.618, 6.531, 0.77], [3.079, 3.265, 0.77], [4.618, 2.177, 0.77], [3.079, 7.619, 0.77], [1.539, 6.531, 0.77], [0.0, 3.265, 0.77], [1.539, 2.177, 0.77], [0.0, 7.619, 0.77], [0.0, 0.0, 2.309], [4.618, 5.442, 2.309], [0.0, 4.354, 2.309], [4.618, 1.088, 2.309], [3.079, 0.0, 2.309], [1.539, 5.442, 2.309], [3.079, 4.354, 2.309], [1.539, 1.088, 2.309], [1.539, 2.177, 3.848], [0.0, 7.619, 3.848], [1.539, 6.531, 3.848], [0.0, 3.265, 3.848], [4.618, 2.177, 3.848], [3.079, 7.619, 3.848], [4.618, 6.531, 3.848], [3.079, 3.265, 3.848], [3.082, 4.354, 5.404], [1.541, 1.078, 5.377], [3.08, -0.004, 5.379], [1.543, 5.444, 5.387], [0.004, 4.354, 5.403], [4.62, 1.078, 5.377], [0.002, -0.004, 5.379], [4.621, 5.445, 5.388], [4.625, 2.182, 6.896], [1.547, 2.183, 6.896], [0.006, 3.233, 6.95], [3.085, 3.233, 6.95], [3.083, 7.603, 6.94], [4.621, 6.507, 6.949], [1.542, 6.506, 6.948], [0.005, 7.603, 6.941], [1.536, 5.365, 8.384], [4.614, 5.365, 8.383], [0.022, 0.09, 8.364], [3.101, 0.089, 8.365], [1.559, 1.112, 8.434], [4.638, 1.112, 8.434], [6.153, 4.334, 8.526], [3.075, 4.335, 8.526], [1.524, 2.219, 10.184], [4.603, 2.219, 10.184], [4.594, 5.62, 10.348], [1.516, 5.62, 10.348], [1.472, 8.261, 10.654], [4.545, 8.261, 10.654], [3.061, 3.857, 11.232], [6.14, 3.857, 11.232], [6.108, 1.024, 11.976], [3.03, 1.025, 11.978], [6.109, 6.782, 11.978], [3.03, 6.78, 11.981], [1.496, 2.542, 13.243], [4.577, 2.542, 13.243], [1.497, 5.226, 13.247], [4.578, 5.226, 13.247], [1.497, 8.262, 13.467], [4.576, 8.262, 13.467], [3.039, 3.885, 14.768], [3.038, 1.019, 14.913], [3.04, 6.74, 14.888], [6.118, 3.885, 14.769], [6.117, 1.02, 14.912], [6.119, 6.74, 14.887], [4.579, 5.312, 16.363], [4.579, 2.447, 16.355], [4.58, 8.224, 16.339], [1.501, 5.312, 16.363], [1.501, 2.447, 16.355], [1.501, 8.224, 16.339], [3.04, 3.864, 17.853], [3.04, 0.955, 17.857], [3.04, 6.797, 17.864], [6.119, 3.864, 17.853], [6.119, 0.955, 17.857], [6.119, 6.797, 17.863], [4.58, 5.314, 19.342], [4.58, 2.38, 19.363], [4.58, 8.262, 19.393], [1.502, 5.314, 19.342], [1.502, 2.38, 19.363], [1.502, 8.262, 19.393]]}}], "notes_on_the_results": {"notes": ["the search could add or remove atoms at the chemical potentials given, as if from a reservoir, and the interface energy includes what that gained; had the two crystals been their only source, with pure elements left over, the same cells would give 1.90 J/m², or less if those elements reacted in turn"]}, "run_times": ["structure search with the learned potential PET-MAD, 3 runs (76 to 160 atoms): 417 to 650 s each on 16 vCPUs (AMD EPYC, Intel Xeon).", "r²SCAN relaxation in our DFT code, 2 runs (76 to 160 atoms): 94 to 113 s each on 16 vCPUs (AMD EPYC).", "r²SCAN single point in our DFT code (76 atoms): 163 s on 16 vCPUs (AMD EPYC).", "r²SCAN single point in our DFT code (160 atoms): 150 s on 16 vCPUs (AMD EPYC)."]}